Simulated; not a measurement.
{"formula": "Mn4Co3", "space_group": "R-3", "property": "surface energy and work function", "of": {"face": "(1 0 -1 1)", "termination": "half a plane of Mn, with Mn at 0.32 Å and Co at 0.62 Å beneath it as cut"}, "method": {"name": "r²SCAN on a slab", "program": "dft", "known_error": "In our r²SCAN tests on four faces of Fe and Ni, work functions were 0.25 to 1.0 eV too low, and Fe's mean surface energy matched measurement; other magnets' are untested."}, "notes": ["The slab was started in the crystal's magnetic order, and no other was tried at the face.", "The surface stress is rough: in our test on one face of a metal, it went from 0.8 to 1.9 N/m with the mesh and the thickness.", "The moments are sizes, for each element's outermost atoms, however deep those lie. Each is within a sphere whose radius is about 0.4 of its atom's shortest bond, so a change in that bond at the face changes the value by that alone.", "The cut leaves half of one plane on each side, and a face that ends in a whole plane can have very different values.", "The slab is bare and stoichiometric. A learned potential (PET-OMat) chose its cut and starting positions, from which r²SCAN relaxed it. A reconstruction may have been missed, and no other thickness was tried.", "The remaining notes are on the crystal's structure and ground state.", "r²SCAN puts the magnetic metals Cr, Fe and Co too low in energy beside many of their compounds, so one that has been made can seem unstable, most of all where that element is among its competing phases.", "r²SCAN can give a metal moments that are too large, or that the real one lacks, and can choose the wrong order.", "r²SCAN's large moments on Mn made several metals' volumes over 5% too large in our tests."], "caution": "Some of these results are doubtful; see the notes after them.", "structure": {"cell": {"a": 10.756, "c": 4.986}, "sites": [["Mn", "3a", 0, 0, 0], ["Mn", "3b", 0, 0, 0.5], ["Mn", "18f", 0.0493, 0.2446, 0.1713], ["Co", "18f", 0.0484, 0.2365, 0.6704]], "relaxed_in": "r²SCAN", "starting_structure": "a calculated one from the Alexandria database", "slab": {"atoms": 84, "thickness_A": 13.2, "surface_cell": {"a": 6.43, "b": 11.86, "gamma": 96.2}}}, "values": {"surface_energy_J_per_m2": 2.45, "work_function_eV": 4.0, "tensile_surface_stress_averaged_over_directions_N_per_m": 0.5, "outer_atoms_move_out_from_slab_middle_A": {"Mn": 0.22}, "moment_within_spheres_of_topmost_atoms_μB": {"Mn": 4.09, "Co": 1.75}, "their_moment_within_spheres_in_the_crystal_μB": {"Mn": 3.44, "Co": 1.38}}, "ground_state": {"method": "r²SCAN", "program": "dft", "energy_above_hull_meV_per_atom": 49, "magnetic_order": "ferrimagnetic"}, "notes_on_the_results": {"notes": ["Relaxing forms new Mn–Co bonds of 2.41 Å in place of severed ones.", "It moves Mn atoms by up to 2.6 Å, so the values are of a face that has rearranged, and may no longer end as it was cut.", "The cut breaks 39.6 Mn–Co (2.48 to 2.85 Å), 29.0 Mn–Mn (2.49 to 2.95 Å) and 10.6 Co–Co (2.86 to 2.91 Å) bonds per nm², for the two new faces together.", "Another cut of this face gives 2.46 J/m², as the mean of its two sides."]}, "run_times": {"this_property": ["The learned potential PET-OMat, first guess at the structure, which DFT may not use (14 atoms): 9 s on 4 vCPUs (AMD EPYC).", "The learned potential PET-OMat, screening and relaxations of candidate slabs, 3 runs (at most 96 atoms): from 60 s (1 face) to 3.1 min (13 faces) on 16 vCPUs, summing to 5.9 min.", "r²SCAN relaxation in a fixed cell (70 atoms, 24 k-points, spin-polarised, cell with vacuum, 8 steps): 26 s on one H100 GPU.", "r²SCAN single point (70 atoms, 40 k-points, spin-polarised, cell with vacuum): 13 s on one H100 GPU.", "r²SCAN single point, 2 runs (14 atoms, spin-polarised): 6.0 min (1,280 k-points) and 7.0 min (1,287 k-points) on 4 vCPUs (Intel Xeon 6975P-C).", "r²SCAN single point, 2 runs (28 atoms, spin-polarised): 4.8 min (675 k-points) and 5.4 min (715 k-points) on 16 vCPUs.", "r²SCAN relaxation in a fixed cell, 4 runs (spin-polarised, cell with vacuum): from 2.9 min (28 atoms, 48 k-points, 6 steps) to 11 min (42 atoms, 36 k-points, 6 steps) on 16 vCPUs, summing to 30 min.", "r²SCAN single point, 4 runs (spin-polarised, cell with vacuum): from 5.2 min (28 atoms, 99 k-points) to 12 min (84 atoms, 45 k-points) on 16 vCPUs (Intel Xeon), summing to 28 min.", "r²SCAN single point (14 atoms, 1,215 k-points, spin-polarised): 6 s on one H100 GPU.", "Together these used 20 vCPU-hours and 45 s of an H100.", "These runs were for 5 cuts of its faces together."]}}